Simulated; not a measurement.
{"formula": "Li3UNp2S6", "space_group": "C2/m", "property": "band gap", "method": {"name": "HSE06, without phonons or spin–orbit coupling", "program": "dft", "known_error": "We have no test on such magnets, and in our tests on four magnetic dioxides of actinides HSE06 missed the measured gap by 0.3 eV on average."}, "notes": ["The least direct gap is taken within one spin.", "HSE06 with spin–orbit coupling isn't set up here for magnets.", "Spin–orbit coupling, which is left out, splits a partly filled f shell, and may change this gap markedly.", "Coordinates of k are in the reciprocal axes of the conventional cell.", "The remaining notes are on the crystal's structure and ground state.", "A partly filled 5f shell has several states in r²SCAN, and a calculation can end in one that is up to 0.1 eV per atom above the lowest, with another gap and another ranking of the magnetic orders.", "The ground state's moments on uranium and neptunium are the spins alone, without the orbital moments that spin–orbit coupling brings. The real moments on uranium and neptunium, and their order, may be quite different, or they may vanish.", "r²SCAN puts the filled 5f levels of uranium and neptunium too high and the empty ones too low, so the real gap may be much wider than r²SCAN's.", "r²SCAN can choose the wrong magnetic order, or give one to a crystal that really has none."], "caution": "Some of these results are doubtful; see the notes after them.", "structure": {"cell": {"a": 6.974, "b": 12.081, "c": 6.601, "beta": 110.6}, "sites": [["Li", "2a", 0, 0, 0], ["Li", "4g", 0, 0.333, 0], ["U", "2d", 0, 0.5, 0.5], ["Np", "4h", 0, 0.1667, 0.5], ["S", "4i", 0.2519, 0, 0.754], ["S", "8j", 0.2489, 0.1663, 0.2454]], "relaxed_in": "r²SCAN", "starting_structure": "a calculated one from the Alexandria database"}, "values": {"band_gap_eV": 0.74, "gap_type": "indirect", "valence_top_at": "zone-boundary point k = (0.5, 0.5, 0)", "conduction_bottom_at": "zone-boundary point k = (0, 1, 0)", "least_direct_gap_eV": 0.77, "least_direct_gap_at": "zone-boundary point k = (0, 1, 0)", "band_gap_with_spin_orbit_eV": null}, "ground_state": {"method": "r²SCAN", "program": "dft", "energy_above_hull_meV_per_atom": 42, "band_gap_eV": 0.06, "band_gap_with_spin_orbit_eV": 0.0, "magnetic_order": "ferrimagnetic", "kind_of_order_is_decided_in_this_method": false}, "notes_on_the_results": {"notes": ["Both edges belong to the majority spin.", "HSE06's state is the lower of two that were found with the d or f orbitals filled differently, by 2 meV per atom.", "The remaining notes are on the crystal's structure and ground state.", "The magnetic order is undecided, since most of the net moment is that of U spins, alone or in chains or layers, on which the other spins' couplings largely cancel, and no order was obtained that differs only in that these alternate."]}, "run_times": {"this_property": ["HSE06 single point with band energies, 3 runs (12 atoms, 30 k-points, spin-polarised): from 4.0 min (bands at 8 k-points) to 13 min (bands at 6 k-points) on 16 vCPUs (Intel Xeon), summing to 23 min.", "PBEsol+U single point, 2 runs (12 atoms, 12 k-points, spin-polarised): 26 to 83 s each on 4 vCPUs (Intel Xeon).", "PBEsol+U search for the lowest filling of the orbitals (12 atoms, 12 k-points, spin-polarised, light settings): 2.0 min on 4 vCPUs (Intel Xeon).", "Together these used 6.5 vCPU-hours."]}}